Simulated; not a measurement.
{"formula": "WNi3Pd2", "space_group": "Cmmm", "property": "electric field gradients and quadrupole couplings", "method": {"name": "r²SCAN", "program": "our DFT code", "known_error": "In our tests on 74 crystals, 83 quadrupole couplings of various elements lay typically 10% from the measured ones, and within 25% four times in five, though small ones can be far off."}, "notes": ["The gradients are for atoms at rest. Vzz is the tensor's principal value of largest size. A coupling is the size of eQVzz/h, for the isotope's tabulated quadrupole moment Q (Stone, IAEA, INDC(NDS)-0833, 2021). A site's number counts its element's sites in the structure's order.", "Spin–orbit coupling is left out, which can move the gradients at and beside W. In our tests it moved some heavy elements' by next to nothing, and Bi's in Bi₂Se₃ by over half.", "The gradient at Pd is what is left of large parts that cancel. In our repeats of gradients over 0.3 × 10²¹ V/m² that passed our other checks, our DFT code's and VASP's sizes differed by over a quarter at 3 of 36 sites of Pd and 12 of 55 of Pt.", "We haven't compared a gradient at W with measurement, so the known error doesn't cover it."], "caution": "Some of these results are doubtful; see the notes after them.", "structure": {"cell": {"a": 3.791, "b": 11.234, "c": 3.6}, "sites": [["W", "2a", 0, 0, 0], ["Ni", "2c", 0.5, 0, 0.5], ["Ni", "4j", 0, 0.1586, 0.5], ["Pd", "4i", 0, 0.3382, 0]], "relaxed_in": "r²SCAN", "starting_structure": "a calculated one from the Alexandria database"}, "values": {"sites": {"W": {"Vzz_1e21_V_per_m2": -4.4, "asymmetry": 0.2}, "Ni1": {"Vzz_1e21_V_per_m2": -5.45, "asymmetry": 0.32, "Vzz_axis": "along b", "isotope": "61Ni", "quadrupole_coupling_size_MHz": 21.3, "highest_NQR_line_MHz": 10.8}, "Ni2": {"Vzz_1e21_V_per_m2": 2.46, "asymmetry": 0.73, "Vzz_axis": "along b", "isotope": "61Ni", "quadrupole_coupling_size_MHz": 9.64, "highest_NQR_line_MHz": 5.23}, "Pd": {"Vzz_1e21_V_per_m2": -3.3, "asymmetry": 0.67, "isotope": "105Pd", "quadrupole_coupling_size_MHz": 52.6, "highest_NQR_line_MHz": 14.7}}}, "ground_state": {"method": "r²SCAN", "program": "our DFT code", "energy_above_hull_meV_per_atom": 87, "magnetic_order": "none"}, "notes_on_the_results": {"notes": ["By Löwdin's projections, Ni1's d orbitals hold 8.82 electrons, and dxy + dx²−y² − (dxz + dyz)/2 − dz² is −0.14, with z along the axis of Vzz; Ni2's d orbitals hold 8.82 electrons, and dxy + dx²−y² − (dxz + dyz)/2 − dz² is +0.07, with z along the axis of Vzz. These counts move charge from anions to cations, so they compare only between sites with like neighbours, and to about 0.03 electron. A positive imbalance makes Vzz more positive, but uneven p orbitals, which aren't counted, often outweigh it.", "The gradient at Ni1 and Ni2 is less sure than the known error says. In our repeats of gradients over 0.3 × 10²¹ V/m² that passed our other checks, our DFT code's and VASP's sizes differed by over a quarter at 17 of 48 sites of Ni and 12 of 44 of Ir, against 4% of all others.", "At W and Pd, a coarser mesh of k-points may change the gradient by up to a quarter, or by 0.04 × 10²¹ V/m² where it is small."]}, "run_times": {"this_property": ["Our DFT code, r²SCAN single point with electric field gradients (6 atoms, 5,184 k-points): 25 s on 16 vCPUs (AMD EPYC).", "Our DFT code, r²SCAN single point with electric field gradients (6 atoms, 2,304 k-points): 44 s on 4 vCPUs (AMD EPYC).", "Our DFT code, r²SCAN single point (6 atoms, 1,200 k-points): 39 s on 4 vCPUs (AMD EPYC).", "Together these used 12 vCPU-minutes."]}}